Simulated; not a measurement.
{"formula": "CsLi2(OH)3", "space_group": "P2_1/m", "property": "orbital make-up of the electronic states", "method": {"name": "r²SCAN, with Löwdin's projections of the states", "program": "our DFT code", "known_error": "In our tests on 61 crystals, our DFT code and VASP agreed within 0.05 eV on a centre and 1 point on a share nine times in ten, but another choice of orbitals often changes a share by 10 to 60% of itself, and typically moves a centre by 0.1 eV, or by 0.3 for an early metal's d and 0.7 for a metal's p."}, "notes": ["Our DFT code projects the states on free atoms' orbitals, made orthogonal by Löwdin's method, and our own script averages over energy, so counts and shares are approximate.", "A shell's centre is the mean energy of the middle 80% of its filled states, over all its element's atoms, and its marks are the means around their 10% and 90% points. Its count includes its share of the bonds, so a formally empty shell has one too.", "What a shell has below the lowest energy that is counted, as in the 2s bands of N, O and F, is left out, so its count can be short.", "Energies are from the valence-band top, and states are counted down to −12 eV, or −17 for Cs 5p. A shell may have gaps between its marks, so its centre is a mean and needn't be a level. Weight in a distant band can pull a mark far out, and the centre too.", "The shares of the highest filled and the lowest empty state are means over any states that are degenerate with them. Those within 0.3 eV can differ, since a flatter band nearby can outweigh that state.", "The empty d shell of Cs isn't projected on, so the other atoms' shares take in part of that weight.", "These states are calculated without spin–orbit coupling, which would split Cs 5p.", "The remaining notes are on the crystal's structure and ground state.", "The gap in r²SCAN is typically 20 to 30% too narrow, by our tests."], "caution": "Some of these results are doubtful; see the notes after them.", "structure": {"cell": {"a": 6.353, "b": 5.291, "c": 6.32, "beta": 106.17}, "sites": [["Cs", "2e", 0.2253, 0.25, 0.3436], ["Li", "4f", 0.3155, 0.5036, 0.8497], ["O", "2e", 0.0906, 0.25, 0.8163], ["O", "2e", 0.5705, 0.25, 0.9022], ["O", "2e", 0.712, 0.25, 0.3818], ["H", "2e", -0.0314, 0.25, 0.878], ["H", "2e", 0.6157, 0.25, 0.7692], ["H", "2e", 0.8409, 0.25, 0.5067]], "relaxed_in": "r²SCAN", "starting_structure": "a measured one from the Crystallography Open Database"}, "values": {"filled_shells": {"Cs 5p": {"electrons_per_atom": 5.9, "centre_eV": -6.46, "lower_mark_eV": -6.7, "upper_mark_eV": -5.4}, "O 2p": {"electrons_per_atom": 5.2, "centre_eV": -1.57, "lower_mark_eV": -4.7, "upper_mark_eV": -0.2}, "H 1s": {"electrons_per_atom": 0.3, "centre_eV": -4.52, "lower_mark_eV": -6.0, "upper_mark_eV": -3.8}}, "shares_within_0.3_eV_of_the_valence_band_top_percent": {"O 2p": 95, "the rest": 4}, "shares_within_0.3_eV_of_the_conduction_band_bottom_percent": {"H 1s": 11, "O 2p": 6, "the rest": 83}, "shares_of_the_highest_filled_state_percent": {"O 2p": 97, "the rest": 3}, "shares_of_the_lowest_empty_state_percent": {"H 1s": 10, "O 2p": 4, "the rest": 86}}, "ground_state": {"method": "r²SCAN", "program": "our DFT code", "energy_above_hull_meV_per_atom": 0, "magnetic_order": "none"}, "notes_on_the_results": {"notes": ["The highest energy at which Cs 5p holds most of the states is −6.17 eV, and the next band begins 0.90 eV above that.", "The rest of the states lies in shells that aren't named, such as most elements' outer s, or in no orbital, as between the atoms. At the conduction-band bottom it is so large that the named shells are a poor description. Most metals' empty p shells aren't projected on, so their neighbours' counts and shares take in part of that weight.", "The remaining notes are on the crystal's structure and ground state.", "Learned potentials relaxed some other structures of this formula and put them higher, and DFT didn't calculate them, so one may still be lower."]}, "run_times": {"this_property": ["Our DFT code, r²SCAN single point with density of states (18 atoms, 80 k-points, 891-point k-mesh for the density of states): 14 s on 16 vCPUs (AMD EPYC)."]}}